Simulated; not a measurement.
{"film": "amorphous In–Ga oxide (In:Ga = 1:1)", "defect": "one added H", "series": "Added H atoms in amorphous In–Ga oxide (In:Ga = 1:1), from site to site", "method": "Plane-wave PAW DFT in our DFT code, at the one k-point (¼, ¼, ¼) and at the film's own fixed lattice. r²SCAN found the structures, with the middle of a smooth cutoff at 330 eV in the searches and then at 540 eV. HSE06, DD-PBE0 and HISS are single points at those structures, at 510 eV. DD-PBE0 has 1/ε∞ = 0.275 of exact exchange, by the film's calculated ε∞, and HISS is a double range-separated hybrid. An even number of electrons was relaxed without spin, and then tested for a lower magnetic state in r²SCAN, but in the hybrids only at saddles with a narrow gap. \"HSE06, relaxed\" is no single point, but has each structure converged again in HSE06. At each charge DFT relaxed starting structures about the site, and for a full shell that stayed there a learned potential proposed more. The lowest form at the site was taken, which needn't be the lowest in the cell. Where hops were searched, it then settled, step by step, into any lower minimum that it reaches with its electrons kept, either over less than 0.2 eV or, if that minimum is no hop away, by a way no higher than its lowest hop. Values are for the settled form unless they say otherwise. H was searched throughout one sphere, of radius 3.5 Å about an O, so its forms lie at different places. At +1 it's a hydroxyl. At −1 it was searched as H⁻ on metal, and separately as a hydroxyl beside two electrons that metals trap within 4.2 Å of the H, and a level takes the lower of those in each method unless it says otherwise. That second search mostly began by drawing two metals together as the O between them made way. It had no learned potential, hops or settling, so how fast its form arises is unknown, and charge 0 wasn't started from it. A formation energy has the Fermi level at the conduction edge, counts O from ½O₂ and H from ½H₂ at rest, and has Kumagai and Oba's correction for a charge's images. A level (q/q′) is the Fermi level at which those charges tie. Levels are counted from the same method's conduction edge in the perfect cell, with its atoms at rest, so a negative one is in the gap and a positive one in the band. That edge is at Γ, from a 2×2×2 mesh. Electrons that spread over more than a quarter of the atoms are the band's, and give no value. Atoms' shares and charges, lengths and harmonic wavenumbers are r²SCAN's. A free energy adds the ideal gas and three modes for each atom that comes or goes, and no other change in the film's vibrations or edges. To see whether the glass itself had relaxed, each full shell's form was undone, with any missing O put back in the best of up to 25 holes. A form one hop away wasn't, and may include such a gain. It's the end of one of the lowest few hops, and others may end lower. In, Ga and Zn count as bonded to O within 2.65, 2.35 and 2.5 Å, and to H within 2.45, 2.2 and 2.25. A bond to O is broken or made if it passes that by 0.15 Å on both sides. Coordinates are in Å from the O, the vacant site, the H or the middle of two H.", "film's_making": "The film is modelled by 8 cubic, periodic and stoichiometric cells of 180 atoms, with no surface and no hydrogen of their own. A learned potential cooled each from a melt, at 10 K/ps from 1,900 to 700 K, at no pressure. r²SCAN relaxed the cells to zero pressure, though a cube keeps a shear stress of about 1 GPa, and aged them: it put a vacancy (neutral, and +2) or a proton at each O, or a hydride beside each metal atom, relaxed, undid that and relaxed again, and kept any form that was over 0.04 eV lower with no O–O or metal–metal bond. A wider search can still find lower ones. A sputtered or ALD film isn't made so, and its structure may differ.", "known_errors": "At 34 sites r²SCAN's search was repeated with twice the effort and another seed. Of their 60 forms, 49 kept their energy within 0.05 eV. Seven came out lower, by up to 0.4 eV (about 30% of r²SCAN's gap), and four higher, by up to 0.75. Forms in five compositions were relaxed again in cells eight times as large, in r²SCAN at the lower cutoff and with no new search. Some bare vacancies then gave their electrons to the band, and fell by 0.4 to 1.5 eV (30% of r²SCAN's gap or more), so the small cell can hold forms that a film wouldn't. They were all three neutral ones whose filled level lay within 0.3 eV of the conduction edge, three of 13 from there to 0.7, and seven of nine at +1 within 0.6, but none of 13 deeper forms. With electrons kept at the defect, 39 levels moved by 0.05 eV (root mean square; 4% of that gap), and 81 formation energies by 0.06, but 20 others, in which more than five atoms move over 0.5 Å, by 0.18 (15%). At the same structures, 16 r²SCAN levels differed in VASP by 0.04 eV, and 40 formation energies by 0.07 (root mean squares; 3 and 5% of the gap). From each method's conduction edge, 29 levels lay on average 0.57 eV higher in r²SCAN than in the RPA with G₀W₀'s edge, and 0.40 higher in HSE06 (19 and 14% of G₀W₀'s gap). DD-PBE0's and HISS's differed from the RPA's by 2 and 5% of it (root mean squares), though their gaps are 17% wider. Those tests were made before the hydroxyl was searched at −1. With about twice the starts its energy stayed within 0.05 eV at 17 of 24 sites, fell at six, by up to 0.3 eV (about 25% of r²SCAN's gap), and rose at one, by 0.4. A site then also starts from the whole cell's other minima, which lowered about one in eight, by a median of 0.3 eV and up to 1.2. Others may be missed by as much. In cells eight times as large, 20 forms with two electrons trapped beside one H were relaxed again too. Five of the nine whose filled level lay over r²SCAN's conduction edge or within 0.3 eV of it gave them to the band, but none of 11 deeper ones. With their electrons kept, their levels moved by 0.05 eV (root mean square; 3% of r²SCAN's gap). With the hydroxyl, 13 r²SCAN levels differed in VASP by 0.02 eV (2% of the gap), and 11 lay on average 0.57 eV over the RPA's, HSE06's 0.36 over, DD-PBE0's 0.04 under and HISS's 0.06 over (19, 12, 1 and 2% of G₀W₀'s gap). The correction for images puts its whole charge at the H, which by a model of two point charges lowers its level by about 0.02 eV.", "lab_check": "We found no measured thermodynamic level or formation energy of this defect in an amorphous film, so those and their trends with composition are unchecked. r²SCAN and HSE06 make H a shallow donor in crystalline ZnO, In₂O₃ and β-Ga₂O₃, as H or muonium is observed to be, while DD-PBE0 and HISS put its (+1/−1) level 0.3 eV under β-Ga₂O₃'s conduction edge. In dense amorphous InGaZnO₄ each method makes the lowest H⁺ stabler than the lowest H⁻ up to the conduction edge, in all eight cells, and in HSE06 no neutral atom was stable at any of 58 sites, as measured carriers and muons imply. A hydroxyl beside two trapped electrons, which was searched after that check, is stabler than the cell's lowest H⁺ at the edge in one of them in DD-PBE0 and HISS, and in none in r²SCAN or HSE06. With no bar set, H⁻'s filled level there (at the 50 or so sites where it stood out from the valence band) was on average 27% shallower in HSE06 than a measured state that grows with H but may be OH's, and 3 to 6% deeper in HISS and DD-PBE0. Five of hydrogen's harmonic wavenumbers in crystalline ZnO and In₂O₃ were 5.3% from measured ones in r²SCAN (root mean square, with the stretches' anharmonicity taken out), which just misses our bar of 5%. HSE06's gap of amorphous InGaZnO₄ is 21% under measured ones, and DD-PBE0's and HISS's are 8 to 9% over.", "cell": {"atoms": "In36 Ga36 O108", "side_Å": 13.2, "film's_density_g/cm³": 6.02}, "site": "cell 3, site 111, an O that was chosen at random, apart from its cell's others", "cell's_gap_eV": {"r²SCAN": 1.75, "HSE06": 2.8, "DD-PBE0": 3.75, "HISS": 3.79, "HSE06, relaxed": 2.83}, "calculated_static_permittivity_in_the_correction": 12.9, "charges": [{"charge": "+1", "starting_structures": "56, of which 15 went to another place or bonding", "hydrogen_is": "a hydroxyl", "hydrogen": [{"nearest_O_Å": 0.979, "next_O_Å": 1.96, "between_those_O_Å": 2.86, "nearest_O's_metals": "Ga at 1.90 Å (4 O), In at 2.28 Å (6 O), In at 2.56 Å (7 O)", "Bader_charge_e": 0.61}], "from_the_chosen_site_Å": 1.96, "film's_change": {"furthest_move": "O by 1.57 Å", "move_over_0.5_Å": "4 O and 5 In", "bonds_broken": "6 In–O and 2 Ga–O", "bonds_made": "4 In–O and 1 Ga–O"}, "atoms_within_3.5_Å_xyz": "H 0.00 0.00 0.00; O 0.87 0.42 0.14; O -1.74 -0.14 -0.88; Ga 1.59 0.69 -1.59; In 0.54 1.86 1.88; O -1.34 1.13 2.08; O 0.39 -0.31 -2.68; O -1.01 -2.57 0.62; Ga -2.34 -1.81 -0.36; Ga -1.40 0.28 -2.64; O 2.73 -0.70 -1.21; In -2.87 0.89 0.71; O 0.36 3.10 0.15; In 2.93 -0.82 1.01; O 1.91 0.36 2.72; O 1.63 -2.30 1.91", "H's_wavenumbers_cm⁻¹": [3496, 1038, 640], "formation_energy_eV": {"r²SCAN": -0.92, "HSE06": -0.81, "DD-PBE0": -0.41, "HISS": -0.46, "HSE06, relaxed": -0.75}, "of_which_the_images'_correction_in_r²SCAN_eV": 0.11}, {"charge": "0", "searched_without": "any start from the hydroxyl beside trapped electrons, which with one electron may be a form too, and the lowest", "starting_structures": "2, of which 2 gave electrons to the conduction band", "no_form": "r²SCAN found none here, and the hybrids weren't tried."}, {"charge": "−1", "searched_as": "H⁻ on metal", "starting_structures": "45, of which 10 went to another place or bonding and 2 gave electrons to the conduction band", "hydrogen_is": "H on metal", "hydrogen": [{"nearest_O_Å": 2.367, "its_metals": "Ga at 1.60 Å (3 O), In at 1.92 Å (5 O)", "Bader_charge_e": -0.49}], "from_the_chosen_site_Å": 2.42, "film's_change": {"furthest_move": "Ga by 0.58 Å", "move_over_0.5_Å": "1 Ga and 1 O", "bonds_broken": "1 Ga–O"}, "atoms_within_3.5_Å_xyz": "H 0.00 0.00 0.00; Ga -0.95 0.14 1.28; In 1.58 0.01 -1.09; O 0.44 -1.81 -1.46; O -0.88 2.00 1.23; O -2.34 -0.78 0.49; O 1.36 2.03 -0.59; Ga -0.45 2.59 -0.47; O 2.25 -1.28 0.67; O -0.14 -0.66 2.70; In -1.69 -2.16 -1.08; Ga 1.29 -2.72 -0.10; O -1.65 1.98 -1.72; O 0.62 0.68 -3.12", "H's_wavenumbers_cm⁻¹": [2008, 853, 582], "highest_filled_Kohn–Sham_level_with_over_8%_on_H,_where_near_or_over_the_valence_edge_eV": {"r²SCAN": -1.57, "HSE06": -2.47, "DD-PBE0": -3.39, "HISS": -3.34, "HSE06, relaxed": -2.5}, "formation_energy_eV": {"r²SCAN": 1.16, "HSE06": 1.05, "DD-PBE0": 0.64, "HISS": 0.63, "HSE06, relaxed": 1.02}, "of_which_the_images'_correction_in_r²SCAN_eV": 0.1, "to_add_for_a_free_energy_eV": {"for its H, against 0.05 bar of H₂": {"100 °C": 0.33}}}, {"charge": "−1", "searched_as": "a hydroxyl beside two trapped electrons", "starting_structures": "100, of which 43 gave electrons to the conduction band, 15 went to another place or bonding and 4 trapped their charge elsewhere in the film", "hydrogen_is": "a hydroxyl", "hydrogen": [{"nearest_O_Å": 0.97, "next_O_Å": 2.25, "between_those_O_Å": 3.09, "nearest_O's_metals": "Ga at 1.94 Å (4 O), In at 2.15 Å (5 O)", "Bader_charge_e": 0.59}], "trapped_electrons": {"of_the_highest_filled_level": "Ga with 3 O has 24% (and gains 0.74 e), Ga with 3 O has 15% (and gains 0.42 e)", "closest_of_those_metals": "Ga–Ga at 2.43 Å, against 3.16 in the perfect film"}, "from_the_chosen_site_Å": 2.93, "film's_change": {"furthest_move": "O by 1.66 Å", "move_over_0.5_Å": "1 O and 2 Ga", "bonds_broken": "3 Ga–O", "bonds_made": "1 Ga–O"}, "atoms_within_3.5_Å_xyz": "H 0.00 0.00 0.00; O -0.62 -0.52 -0.54; O 1.85 1.29 -0.08; Ga -2.39 -0.25 0.22; In -0.13 -0.15 -2.60; O -1.76 -1.01 1.72; O -0.34 1.83 -1.93; Ga 0.84 2.70 -0.72; O -2.44 1.60 0.04; O 0.87 -0.65 2.76; Ga 0.17 -2.73 -1.15; Ga 2.12 -2.25 0.21; In 2.29 0.86 1.99; In -0.39 -2.62 2.11; O -1.01 -2.11 -2.55", "H's_wavenumbers_cm⁻¹": [3660, 924, 680], "trapped_electrons'_Kohn–Sham_level_eV": {"r²SCAN": -0.73, "HSE06": -1.38, "DD-PBE0": -2.25, "HISS": -2.03, "HSE06, relaxed": -1.43}, "formation_energy_eV": {"r²SCAN": 1.35, "HSE06": 1.2, "DD-PBE0": 0.8, "HISS": 0.88, "HSE06, relaxed": 1.17}, "of_which_the_images'_correction_in_r²SCAN_eV": 0.09, "relaxed_at_+1,_in_r²SCAN_at_the_lower_cutoff": {"over_the_form_given_at_+1_eV": 1.77, "film's_furthest_atom_from_its_first_place_Å": 1.83}}], "level_(+1/−1)_from_the_conduction_edge_eV": {"r²SCAN": 1.04, "HSE06": 0.93, "DD-PBE0": 0.53, "HISS": 0.55, "HSE06, relaxed": 0.89}, "that_level_with_each_form_at_−1_eV": {"searched as H⁻ on metal": {"r²SCAN": 1.04, "HSE06": 0.93, "DD-PBE0": 0.53, "HISS": 0.55, "HSE06, relaxed": 0.89}, "searched as a hydroxyl beside two trapped electrons": {"r²SCAN": 1.13, "HSE06": 1.0, "DD-PBE0": 0.61, "HISS": 0.67, "HSE06, relaxed": 0.96}}, "stable_charge_at_the_conduction_edge,_before_any_hop": {"r²SCAN": "+1", "HSE06": "+1", "DD-PBE0": "+1", "HISS": "+1", "HSE06, relaxed": "+1"}, "those_methods_agree_on_it": true, "notes": ["In the second form at −1, the film doesn't go back once the defect is undone, but in r²SCAN stays 0.36 eV over where it began."], "note_on_the_runs": "A run of rough relaxations has up to four, with the time of all and the steps of the longest.", "run_times": ["rough r²SCAN relaxations of a search, in our DFT code, 32 runs (180 to 181 atoms): 54 to 904 s each on 8 vCPUs (AMD EPYC).", "relaxations with a learned potential, and not DFT, 2 runs (181 atoms): 8 to 11 s each on one shared H100.", "r²SCAN relaxation and single point, in our DFT code, 5 runs (180 to 181 atoms): 218 to 338 s each on 8 vCPUs (AMD EPYC, Intel Xeon).", "single points in HSE06, DD-PBE0, HISS, with the search for lower states, in our DFT code, 3 runs (180 to 181 atoms): 44 to 48 s each on one H200.", "HSE06 relaxation and single point, in our DFT code, 3 runs (180 to 181 atoms): 23 to 36 s each on one H200.", "r²SCAN force constants by finite differences, in our DFT code, 3 runs (181 atoms): 354 to 866 s each on 8 vCPUs (AMD EPYC, Intel Xeon).", "the molecule H₂ in each method, in our DFT code (2 atoms): 149 s on 8 vCPUs (AMD EPYC).", "rough r²SCAN relaxations of a search, in our DFT code, 27 runs (180 to 181 atoms): 206 to 3,834 s each on 4 vCPUs (AMD EPYC, Intel Xeon).", "single points in HSE06, DD-PBE0, HISS, with the search for lower states, in our DFT code (181 atoms): 43 s on one H100.", "HSE06 relaxation and single point, in our DFT code (181 atoms): 24 s on one H100.", "r²SCAN relaxation and single point, in our DFT code (180 atoms): 14 s on one H200.", "single points in r²SCAN, HSE06, DD-PBE0, HISS, with the search for lower states, in our DFT code (180 atoms): 140 s on one H200.", "single points in HSE06, with the search for lower states, in our DFT code (180 atoms): 39 s on one H200."]}